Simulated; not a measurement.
{"material": "amorphous Al₆₇Si₃₃ oxide", "family": "silicate glasses and oxynitrides", "design": {"base": "Al", "second": "Si", "second_percent": 33, "third": null, "third_percent": 0, "fourth": null, "fourth_percent": 0, "nitrogen": 0}, "nominal_atomic_percent": {"Al": 25.14, "O": 62.48, "Si": 12.38}, "method": "One cell of this glass, which learned potentials quenched from the melt and DFT then relaxed. One cell's values scatter about the glass's. Springs kept the hot anions from pairing. So fast a quench leaves more disorder than a real glass has, and the composition may really crystallise or unmix. VASP then calculated the cells in r²SCAN+rVV10 at one k-point, without spin. A cell counts as relaxed if no force is over 0.15 eV/Å. A learned potential proposes how the ions follow a strain or a field, and directions in which it slides are pinned. That can leave one cell's modulus a fifth too high. The moduli are Voigt's averages, an upper bound. Neighbours are counted within 1.32 times the cation's usual distance to its three nearest anions, and their means are over the cations. The mean bond length averages each kind of bond's median. The formation energy is from the elements' crystals and molecules, whose runs had their own cutoff and k-meshes, with no correction. The electrons' responses are plain r²SCAN's. The spectrum is of independent electrons on a finer mesh, with the empty bands raised by HSE06's shift. Tauc's line is fitted where α is 30,000 to 200,000 per cm, and no gap is given where it ends well below the cells' lowest transitions. The index is at 633 nm, from ε∞ in a finite field, with that spectrum's dispersion.", "check_against_measurements": {"summary": "Against measurements on dense films and bulk glasses of oxides and oxynitrides, this method's mean error, and its root-mean-square error in a change, were: density 1% low and 5% (45 cases); Young's modulus 18% low and 21% (29 cases); index 1% high and 3% (34 cases); dielectric constant κ 3% low and 37% (76 cases); Tauc gap 13% low and 23% (31 cases, and 1 with no value). Over amorphous materials of all sorts, they were 1% high and 2% for 50 bond lengths, and 1% high and 13% for 53 coordination numbers. No formation energy or thermal conductivity was compared.", "properties": {"density": {"bar": "met", "least_change_taken_as_resolved": "12%"}, "Young's modulus": {"bar": "missed, with an error in a change of 21% (23% among films), against a bar of 11% and 64% for predicting no change", "least_change_taken_as_resolved": "26%"}, "refractive index": {"bar": "missed, with an error in a change of 4.1% among films, against a bar of 3.5% and 19% for predicting no change", "least_change_taken_as_resolved": "7%"}, "dielectric constant κ": {"bar": "missed, with an error in a change of 37% (45% among films), against a bar of 15% and 90% for predicting no change", "least_change_taken_as_resolved": "45%"}, "Tauc gap": {"bar": "missed, with an error in a change of 23%, against a bar of 9% and 39% for predicting no change", "least_change_taken_as_resolved": "26%"}, "mean bond length": {"bar": "missed, with an error in a change of 2.7% among films, against a bar of 2% and 22% for predicting no change", "least_change_taken_as_resolved": "4%"}, "mean coordination number": {"bar": "missed, with an error in a change of 13% (15% among films), against a bar of 10% and 69% for predicting no change", "least_change_taken_as_resolved": "17%"}}}, "atoms_in_the_cell": {"Al": 24, "O": 60, "Si": 12}, "density_g_per_cm3": 2.854, "youngs_modulus_gpa": 123.289, "mean_coordination": 4.167, "mean_bond_length_angstrom": 1.73, "formation_energy_ev_per_atom": -3.119, "static_dielectric_constant": 6.771, "refractive_index": 1.611, "tauc_gap_ev": 5.872, "bulk_modulus_gpa": 86.872, "shear_modulus_gpa": 48.79, "electronic_dielectric_constant": 2.561, "hse06_gap_between_levels_at_gamma_ev": 5.327, "failures": [], "structure_from_the_learned_potential": {"cubic_cell_side_angstrom": 10.425, "positions_angstrom": {"Al": [[5.767, 5.418, 2.647], [8.654, 6.517, 0.169], [10.389, 6.677, 8.021], [5.406, 3.747, 10.191], [0.481, 7.407, 5.332], [2.878, 3.367, 8.861], [2.584, 8.523, 8.52], [1.83, 10.226, 2.222], [8.931, 0.256, 0.138], [3.339, 7.041, 3.72], [0.972, 5.196, 0.107], [1.772, 9.697, 4.861], [3.578, 0.417, 7.457], [0.346, 4.696, 5.293], [4.631, 0.505, 3.551], [8.66, 0.722, 6.119], [6.607, 1.285, 8.456], [5.191, 8.477, 1.77], [6.329, 8.236, 4.061], [10.353, 9.713, 7.643], [2.438, 2.328, 5.955], [0.137, 2.664, 7.782], [1.379, 0.718, 9.817], [4.856, 7.77, 6.402]], "O": [[5.691, 9.598, 3.058], [9.212, 3.664, 8.199], [1.677, 4.995, 4.143], [4.096, 5.35, 3.488], [5.27, 3.481, 6.306], [7.69, 5.173, 9.991], [5.18, 0.519, 8.077], [10.141, 6.197, 9.678], [8.507, 9.636, 7.112], [0.866, 8.205, 8.189], [1.652, 6.317, 1.273], [8.047, 8.038, 3.839], [4.625, 4.38, 8.715], [5.198, 1.039, 5.114], [0.633, 6.052, 6.506], [1.58, 9.048, 0.996], [2.41, 0.525, 5.979], [2.129, 1.135, 1.039], [3.9, 2.678, 10.291], [7.243, 1.673, 6.718], [8.917, 10.185, 1.81], [0.375, 9.1, 5.918], [7.413, 0.085, 9.564], [1.974, 7.855, 4.485], [6.77, 2.89, 9.266], [1.284, 2.293, 9.073], [10.272, 10.294, 9.453], [3.556, 7.806, 2.065], [2.479, 10.28, 8.785], [3.187, 2.89, 4.504], [3.004, 10.206, 3.525], [4.522, 1.535, 2.158], [2.75, 3.549, 2.057], [3.107, 7.595, 9.852], [3.274, 2.287, 7.489], [4.738, 6.094, 6.757], [5.494, 9.004, 0.196], [8.971, 6.4, 1.843], [3.673, 8.807, 7.152], [5.579, 4.419, 1.304], [8.691, 0.592, 4.423], [6.022, 7.13, 2.499], [4.63, 7.777, 4.64], [0.173, 3.99, 1.024], [6.58, 8.224, 5.911], [10.274, 1.852, 2.616], [1.006, 3.317, 6.341], [6.846, 2.906, 4.358], [7.397, 5.36, 3.685], [10.085, 1.079, 7.087], [0.567, 10.067, 3.467], [1.95, 4.782, 9.176], [6.506, 8.27, 8.286], [9.301, 3.825, 4.843], [9.119, 1.975, 0.238], [8.799, 7.139, 7.351], [6.977, 4.875, 7.54], [8.077, 8.16, 10.314], [9.875, 6.363, 4.352], [8.327, 3.433, 2.309]], "Si": [[2.392, 7.647, 0.853], [6.802, 8.935, 9.738], [6.076, 2.273, 5.621], [9.611, 2.862, 1.482], [3.365, 2.244, 1.346], [7.667, 8.224, 7.128], [8.075, 3.808, 3.844], [7.815, 4.175, 8.751], [9.582, 0.44, 3.1], [2.894, 4.146, 3.558], [5.374, 4.76, 7.311], [8.623, 6.642, 3.354]]}}, "structure_relaxed_by_dft": {"cubic_cell_side_angstrom": 10.42, "positions_angstrom": {"Al": [[5.765, 5.418, 2.641], [8.656, 6.522, 0.175], [10.391, 6.672, 8.022], [5.395, 3.739, 10.188], [0.487, 7.411, 5.332], [2.875, 3.363, 8.858], [2.585, 8.519, 8.514], [1.83, 10.207, 2.224], [8.925, 0.242, 0.136], [3.331, 7.038, 3.717], [0.972, 5.191, 0.102], [1.777, 9.7, 4.864], [3.577, 0.421, 7.456], [0.344, 4.701, 5.291], [4.634, 0.504, 3.55], [8.658, 0.723, 6.12], [6.609, 1.286, 8.451], [5.191, 8.476, 1.771], [6.329, 8.228, 4.06], [10.352, 9.71, 7.64], [2.441, 2.333, 5.952], [0.14, 2.668, 7.778], [1.374, 0.721, 9.813], [4.847, 7.765, 6.389]], "O": [[5.694, 9.594, 3.058], [9.211, 3.669, 8.192], [1.678, 5.001, 4.142], [4.094, 5.351, 3.475], [5.268, 3.481, 6.304], [7.698, 5.176, 9.993], [5.178, 0.528, 8.07], [10.143, 6.203, 9.681], [8.504, 9.631, 7.104], [0.868, 8.203, 8.187], [1.673, 6.289, 1.274], [8.048, 8.042, 3.846], [4.621, 4.376, 8.713], [5.198, 1.032, 5.116], [0.637, 6.052, 6.506], [1.558, 9.022, 1.009], [2.412, 0.532, 5.978], [2.124, 1.12, 1.038], [3.886, 2.68, 10.287], [7.242, 1.674, 6.718], [8.919, 10.167, 1.807], [0.378, 9.103, 5.918], [7.412, 0.082, 9.55], [1.976, 7.86, 4.484], [6.764, 2.892, 9.258], [1.282, 2.293, 9.072], [10.268, 10.284, 9.448], [3.556, 7.806, 2.067], [2.477, 10.275, 8.783], [3.199, 2.897, 4.507], [3.008, 10.203, 3.525], [4.522, 1.537, 2.157], [2.731, 3.542, 2.058], [3.113, 7.594, 9.848], [3.272, 2.29, 7.487], [4.727, 6.092, 6.748], [5.486, 9.006, 0.196], [8.979, 6.408, 1.848], [3.67, 8.807, 7.143], [5.575, 4.407, 1.307], [8.684, 0.603, 4.422], [6.026, 7.128, 2.49], [4.631, 7.766, 4.63], [0.162, 3.986, 1.008], [6.574, 8.212, 5.906], [10.268, 1.847, 2.603], [1.006, 3.318, 6.335], [6.839, 2.91, 4.356], [7.396, 5.365, 3.684], [10.078, 1.082, 7.094], [0.57, 10.067, 3.476], [1.945, 4.781, 9.162], [6.5, 8.261, 8.281], [9.301, 3.823, 4.839], [9.099, 1.965, 0.233], [8.799, 7.132, 7.357], [6.974, 4.88, 7.541], [8.068, 8.158, 10.314], [9.875, 6.361, 4.359], [8.318, 3.433, 2.306]], "Si": [[2.394, 7.634, 0.856], [6.793, 8.935, 9.73], [6.074, 2.271, 5.622], [9.598, 2.857, 1.472], [3.354, 2.237, 1.347], [7.664, 8.217, 7.124], [8.07, 3.809, 3.843], [7.813, 4.177, 8.751], [9.578, 0.434, 3.1], [2.896, 4.149, 3.556], [5.37, 4.76, 7.307], [8.623, 6.644, 3.359]]}}, "run_times": ["melt and quench on the learned potential PET-MAD-S 1.6, 4 runs (96 to 101 atoms): 2,805 to 3,543 s each on 4 vCPUs (Intel Xeon).", "r²SCAN+rVV10 relaxation in VASP, 6 runs (96 to 104 atoms): 166 to 323 s each on 16 vCPUs (AMD EPYC, Intel Xeon).", "r²SCAN response to a field in VASP, 4 runs (96 to 104 atoms): 669 to 957 s each on 16 vCPUs (AMD EPYC, Intel Xeon).", "r²SCAN+rVV10 force constants in VASP, 4 runs (96 to 104 atoms): 346 to 507 s each on 16 vCPUs (AMD EPYC).", "r²SCAN+rVV10 elastic constants in VASP, 6 runs (96 to 104 atoms): 519 to 802 s each on 16 vCPUs (AMD EPYC, Intel Xeon).", "HSE06 levels in VASP, 4 runs (96 to 104 atoms): 107 to 150 s each on 16 vCPUs (AMD EPYC, Intel Xeon).", "r²SCAN optical spectrum in VASP, 4 runs (96 to 104 atoms): 304 to 625 s each on 16 vCPUs (AMD EPYC, Intel Xeon).", "r²SCAN response to a field in VASP (again, by damped steps, as the Born charges had missed their sum rule) (101 atoms): 939 s on 16 vCPUs (Intel Xeon).", "melt and quench on the learned potential PET-MAD-S 1.6 (with VASP's single points, to correct its pressure), 2 runs (104 atoms): 7,001 to 7,084 s each on 4 vCPUs (AMD EPYC)."]}